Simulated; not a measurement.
{"formula": "NiRh2Pt", "space_group": "I-4m2", "property": "magnetic ground state among collinear orders", "method": {"name": "r²SCAN", "program": "dft", "known_error": "On metals of V to Ni other than oxides and halides in our tests, it told rightly whether a magnet has a net moment or is an antiferromagnet in 82 of 96, made strong magnets' net moments 14% too large on average, and gave moments to 13 of 22 that have no magnetic order. Its competing phases and elements may have used any of our builds. Put on one zero, their energies agreed within 0.13 meV per atom in nine of ten, but about one magnetic run in fifty ended in another state."}, "notes": ["The moments are spins alone, and a site's is that within a sphere whose radius is about 0.4 of its atom's shortest bond.", "A label such as Rh1 counts that element's sites, in the structure's order.", "The values with spin–orbit coupling rest on a further run, with no atom moved and the spins started along c. All the others leave it out.", "Moments that are too large can reverse the polarisation's sign, as they do in iron.", "In our tests r²SCAN made most magnetic metals' net moments too large, a few by over half. A weak moment can be several times too large, and even a large one may not be real."], "caution": "Some of these results are doubtful; see the notes after them.", "values": {"magnetic_order": "ferromagnetic", "kind_of_order_is_decided_in_this_method": true, "net_moment_μB_per_formula_unit": 1.68, "magnetisation_T": 0.36, "site_moments_μB": {"Ni": 0.95, "Rh1": 0.33, "Rh2": 0.36, "Pt": 0.16}, "spin_polarisation_at_fermi_level_percent": -7, "with_spin_orbit": {"sizes_of_spin_moments_μB": {"Ni": 0.93, "Rh": 0.36, "Pt": 0.16}, "net_spin_moment_μB_per_formula_unit": 1.7}, "without_it_on_the_same_k_points": {"sizes_of_spin_moments_μB": {"Ni": 0.95, "Rh": 0.35, "Pt": 0.16}, "net_spin_moment_μB_per_formula_unit": 1.7}, "list_of_orders": [{"order": "parallel spins", "energy_meV_per_magnetic_atom": 0}, {"order": "spins opposed in none of the Ni–Rh1 pairs at 2.67 Å, all at 3.77 Å and none of the Ni–Ni pairs at 3.78 Å (0.4 μB on only half of the Rh)", "energy_meV_per_magnetic_atom": 50}, {"order": "spins opposed in half of the Ni–Ni pairs at 3.78 Å (no moment on Rh)", "energy_meV_per_magnetic_atom": 51}]}, "structure": {"cell": {"a": 3.779, "c": 7.54}, "sites": [["Ni", "2a", 0, 0, 0], ["Rh", "2b", 0, 0, 0.5], ["Rh", "2c", 0, 0.5, 0.25], ["Pt", "2d", 0, 0.5, 0.75]], "relaxed_in": "r²SCAN", "starting_structure": "a calculated one from the Alexandria database"}, "ground_state": {"method": "r²SCAN", "program": "dft", "energy_above_hull_meV_per_atom": 28}, "notes_on_the_results": {"notes": ["By their coarse meshes of k-points, the list's energies can be several meV off.", "The polarisation is averaged over about 0.1 eV, and is negative since it favours the minority spin.", "This is the lowest state found from 12 collinear starts. The list's distances and energies, per Ni, are from rougher runs with fewer k-points, on the structure relaxed from parallel spins. With the two compared states relaxed and with the full k-points, the best other state lies 49 meV per Ni higher. The list leaves out further states, from +55 up."]}}